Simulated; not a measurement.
{"material": "amorphous Al₉₁Y₉ oxide", "family": "amorphous high-κ oxides", "design": {"base": "Al", "second": "Y", "second_percent": 9, "third": null, "third_percent": 0, "fourth": null, "fourth_percent": 0, "nitrogen": 0}, "nominal_atomic_percent": {"Al": 36.4, "O": 60.0, "Y": 3.6}, "method": "The learned potential PET-MAD-S 1.6 cooled 6 melts of about 100 atoms (starting temperature 2900 to 3700 K) at 64 to 82 K/ps, with its pressure corrected to DFT's, to 45% of their starting temperature, and then to 300 K in a few ps. r²SCAN+rVV10 then relaxed each glass's atoms and volume at 0 K. Springs kept the hot anions from pairing. So fast a quench leaves more disorder than a real glass has, and the composition may really crystallise or unmix. VASP then calculated the cells in r²SCAN+rVV10 at one k-point, without spin. A cell counts as relaxed if no force is over 0.15 eV/Å. A learned potential proposes how the ions follow a strain or a field, and directions in which it slides are pinned. That can leave one cell's modulus a fifth too high. The moduli are Voigt's averages, an upper bound. Neighbours are counted within 1.32 times the cation's usual distance to its three nearest anions, and their means are over the cations. The mean bond length averages each kind of bond's median. The formation energy is from the elements' crystals and molecules, whose runs had their own cutoff and k-meshes, with no correction. The electrons' responses are plain r²SCAN's. The spectrum is of independent electrons on a finer mesh, with the empty bands raised by HSE06's shift. Tauc's line is fitted where α is 30,000 to 200,000 per cm, and no gap is given where it ends well below the cells' lowest transitions. The index is at 633 nm, from ε∞ in a finite field, with that spectrum's dispersion.", "check_against_measurements": {"summary": "Against measurements on dense films and bulk glasses of oxides and oxynitrides, this method's mean error, and its root-mean-square error in a change, were: density 1% low and 5% (45 cases); Young's modulus 18% low and 21% (29 cases); index 1% high and 3% (34 cases); dielectric constant κ 3% low and 37% (76 cases); Tauc gap 13% low and 23% (31 cases, and 1 with no value). Over amorphous materials of all sorts, they were 1% high and 2% for 50 bond lengths, and 1% high and 13% for 53 coordination numbers. No formation energy or thermal conductivity was compared.", "properties": {"density": {"bar": "met", "least_change_taken_as_resolved": "12%"}, "Young's modulus": {"bar": "missed, with an error in a change of 21% (23% among films), against a bar of 11% and 64% for predicting no change", "least_change_taken_as_resolved": "26%"}, "refractive index": {"bar": "missed, with an error in a change of 4.1% among films, against a bar of 3.5% and 19% for predicting no change", "least_change_taken_as_resolved": "7%"}, "dielectric constant κ": {"bar": "missed, with an error in a change of 37% (45% among films), against a bar of 15% and 90% for predicting no change", "least_change_taken_as_resolved": "57%"}, "Tauc gap": {"bar": "missed, with an error in a change of 23%, against a bar of 9% and 39% for predicting no change", "least_change_taken_as_resolved": "26%"}, "mean bond length": {"bar": "missed, with an error in a change of 2.7% among films, against a bar of 2% and 22% for predicting no change", "least_change_taken_as_resolved": "4%"}, "mean coordination number": {"bar": "missed, with an error in a change of 13% (15% among films), against a bar of 10% and 69% for predicting no change", "least_change_taken_as_resolved": "17%"}}}, "density_g_per_cm3": {"mean": 3.426, "standard_error": 0.041, "cells": 6}, "youngs_modulus_gpa": {"mean": 154.677, "standard_error": 7.141, "cells": 6}, "refractive_index": {"mean": 1.705, "standard_error": 0.008, "cells": 4}, "static_dielectric_constant": {"mean": 9.759, "standard_error": 0.293, "cells": 4}, "tauc_gap_ev": {"mean": 5.769, "standard_error": 0.059, "cells": 4}, "mean_coordination": {"mean": 4.8, "standard_error": 0.047, "cells": 6}, "mean_bond_length_angstrom": {"mean": 1.873, "standard_error": 0.009, "cells": 6}, "formation_energy_ev_per_atom": {"mean": -3.289, "standard_error": 0.006, "cells": 6}, "reuss_lower_bound_on_youngs_modulus_gpa": 137.776, "neighbours": {"Al": {"O": {"number": 4.619, "median_distance_angstrom": 1.81}}, "O": {"Al": {"number": 2.797, "median_distance_angstrom": 1.81}, "Y": {"number": 0.403, "median_distance_angstrom": 2.308}}, "Y": {"O": {"number": 6.591, "median_distance_angstrom": 2.308}}}, "spectrum": {"note": "Near and below the gap it includes the defect states that so fast a quench leaves.", "photon_energy_ev": [4.8, 5.3, 5.8, 6.3, 6.8, 7.3, 7.8, 8.3, 8.8], "epsilon_2": [0.0, 0.002, 0.056, 0.109, 0.238, 0.483, 0.798, 1.101, 1.47]}, "notes_on_the_results": {"remarks": ["HSE06's highest filled and lowest empty levels at Γ, which may be a defect's, lie 5.55, 4.94, 5.61, 5.59 eV apart in the cells. It puts the six levels on each side of the gap 1.17 eV further apart, on average, than r²SCAN does.", "Tauc's line is fitted to the cells' mean r²SCAN spectrum of independent electrons, raised by that much, where α is 30,000 to 200,000 cm⁻¹. α first reaches 10,000 cm⁻¹ at 5.85 eV and 100,000 cm⁻¹ at 7.45 eV.", "The cells' own indices are 1.694, 1.690, 1.713, 1.723, and those cells' mean density is 3.388 g/cm³."]}, "run_times": ["melt and quench on the learned potential PET-MAD-S 1.6 (with VASP's single points, to correct its pressure), 6 runs (100 atoms): 6,303 to 8,056 s each on 4 vCPUs (AMD EPYC).", "r²SCAN+rVV10 relaxation in VASP, 6 runs (100 atoms): 234 to 425 s each on 16 vCPUs (AMD EPYC).", "r²SCAN response to a field in VASP, 4 runs (100 atoms): 705 to 1,425 s each on 16 vCPUs (AMD EPYC, Intel Xeon).", "r²SCAN+rVV10 force constants in VASP, 4 runs (100 atoms): 387 to 675 s each on 16 vCPUs (AMD EPYC, Intel Xeon).", "r²SCAN+rVV10 elastic constants in VASP, 6 runs (100 atoms): 539 to 1,568 s each on 16 vCPUs (AMD EPYC).", "HSE06 levels in VASP, 4 runs (100 atoms): 163 to 217 s each on 16 vCPUs (AMD EPYC, Intel Xeon).", "r²SCAN optical spectrum in VASP, 4 runs (100 atoms): 409 to 784 s each on 16 vCPUs (AMD EPYC)."]}